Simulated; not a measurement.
{"formula": "NbCoAu", "space_group": "I4mm", "property": "magnetocrystalline anisotropy and orbital moments", "method": {"name": "r²SCAN with spin–orbit coupling, in the projected form, by second variation, summed by tetrahedra", "program": "dft", "known_error": "On 20 ferromagnetic metals in our tests, given their measured structures and orders, it had the measured easy direction for 16 and the anisotropy constant within a factor of two for 10, but another order can reverse its sign. r²SCAN has no unique form for spins that can tilt. On 60 random magnets with small cells, in the DFT code but with smearing, older PAW data and coarser k-meshes, the spin–orbit part in its multicollinear form, which we trust less, differed from the projected form's by a median of 21%, and had the other sign for 6. In the projected form, second variation came within 10% of self-consistent runs for 56 of the 58 of those that had both."}, "notes": ["In the calculated order, spins are opposed in half of the Co–Co pairs at 3.27 Å and in all at 4.62 Å. The real crystal's pattern can be another.", "With so heavy an element, second variation can be a third off a self-consistent result.", "The anisotropy is for 0 K, and includes the dipolar energy. We haven't tested the orbital moments against measurements.", "The remaining notes are on the crystal's structure and ground state.", "r²SCAN puts the magnetic metals Cr, Fe and Co too low in energy beside many of their compounds, so one that has been made can seem unstable, most of all where that element is among its competing phases.", "r²SCAN can give a metal moments that are too large, or that the real one lacks, and can choose the wrong order."], "caution": "The crystal's structure or ground state is in some doubt; see the notes after the results.", "values": {"anisotropy_constant_MJ_per_m3": 0.57, "anisotropy_energy_meV_per_magnetic_atom": 0.16, "easy_axis": "[0 0.12 1]", "hard_axis": "a", "direction_is_clear_of_the_k_point_error": true, "orbital_moments_μB": {"spins along [0 0.12 1]": {"Nb": 0.001, "Co": 0.079}, "spins along [0 1 −0.02]": {"Nb": 0.004, "Co": 0.054}}}, "structure": {"cell": {"a": 3.268, "c": 8.613}, "sites": [["Nb", "2a", 0, 0, 0], ["Co", "2a", 0, 0, 0.3562], ["Au", "2a", 0, 0, 0.6837]], "relaxed_in": "r²SCAN", "starting_structure": "a calculated one from the Alexandria database"}, "ground_state": {"method": "r²SCAN", "program": "dft", "energy_above_hull_meV_per_atom": 62, "magnetic_order": "antiferromagnetic"}, "notes_on_the_results": {"notes": ["Spin–orbit coupling is added to the collinear state by second variation. In r²SCAN the spin moments within atomic spheres are Nb ±0.04, Co ±1.37 μB.", "The easiest direction is [0 0.12 1]. Spins along [0 1 −0.02] cost 0.162 meV per magnetic atom more, and along a, the hardest, 0.253. The barrier between the first two is K = 0.57 MJ/m³, to within about 0.03 from the k-points and how they are summed. The order has less symmetry than the crystal, and this is for the domain whose spins are reversed by the shortest step along b and kept by that along a.", "In meV per magnetic atom, the energy along [0 1 −0.02] less that along [0 0.12 1] is made of +0.154 from spin–orbit coupling in second variation with smearing, +0.001 from removing the smearing and +0.007 from the dipolar fields between the atoms (without a sample's shape). Half the change in each element's spin–orbit energy is Nb +0.022, Co +0.059, Au +0.061. That splits what two elements cause together equally between them, and would add up to the first part if second order were exact.", "Orbital moments are means over a site's atoms, projected on orthogonalised (Löwdin) atomic orbitals, in second variation, and positive where parallel to the atom's spin.", "The dipolar part is summed over the spin density of the run without spin–orbit coupling. It leaves out each atom's field on itself, taking an atom to be all the points that lie nearest to it.", "In its projected form, r²SCAN sees the spin density only along the direction that is being tested, so a tilt of the spins away from that direction has no exchange field.", "The finest k-mesh has 3,840 points. The directions' energies are summed on it by tetrahedra, which have no smearing but converge more slowly with the k-mesh. The density, the spin and orbital moments and the elements' shares have a Gaussian smearing of 0.1 eV. The PAW data and the cutoff, of 561 eV, are the defaults of the DFT code.", "The remaining notes are on the crystal's structure and ground state.", "In its magnetic order, a distortion strains the crystal by up to 1.6%, which is averaged out in the structure that is given."]}, "run_times": {"this_property": ["r²SCAN single point (6 atoms, 480 k-points, spin-polarised): 37 s on 4 vCPUs (Intel Xeon).", "NumPy and SciPy, dipolar sum over the spin density: 3 s on 4 vCPUs (Intel Xeon).", "r²SCAN single point with force-theorem magnetic anisotropy, continued from the converged state (6 atoms, 480 k-points, 3,840-point k-mesh for the non-self-consistent bands, spin-polarised): 12 min on 4 vCPUs (Intel Xeon).", "Together these used 51 vCPU-minutes."]}}